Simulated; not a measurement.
{"formula": "BaAsO2Cl", "space_group": "Cmcm", "property": "spin–orbit splittings at the band edges", "method": {"name": "r²SCAN with spin–orbit coupling", "program": "dft", "known_error": "In our tests on 11 semiconductors with no atom heavier than tellurium, r²SCAN's split-off energies were typically 5% under the measured ones (in Carrier and Wei, arXiv:cond-mat/0403409), while its gaps are usually too narrow, and its spin splittings have had only one test against measurement (Sakano et al., arXiv:1205.3005)."}, "notes": ["The bands, and so the gap, were made self-consistent with spin–orbit coupling, with no atom moved.", "The crystal has an inversion, which with time reversal keeps every level twofold, so no band's spins are split.", "Coordinates of k are in the reciprocal axes of the conventional cell.", "The remaining notes are on the crystal's structure and ground state.", "The gap in r²SCAN is typically 20 to 30% too narrow, by our tests."], "values": {"r²SCAN_gap_without_the_coupling_eV": 3.42, "r²SCAN_gap_with_the_coupling_eV": 3.41, "valence_top_at": "near k = (0.46, 0, 0)", "conduction_bottom_at": "near k = (0.42, 0, 0)", "valence_spin_splitting_meV": 0, "valence_spin_splitting_coefficient_α_eV_Å": 0, "conduction_spin_splitting_meV": 0, "conduction_spin_splitting_coefficient_α_eV_Å": 0}, "structure": {"cell": {"a": 5.749, "b": 13.293, "c": 5.241}, "sites": [["Ba", "4c", 0, 0.1303, 0.25], ["As", "4c", 0, 0.4434, 0.25], ["O", "8e", 0.2914, 0, 0], ["Cl", "4c", 0, 0.7453, 0.25]], "relaxed_in": "r²SCAN", "starting_structure": "a calculated one from the Open Quantum Materials Database"}, "ground_state": {"method": "r²SCAN", "program": "dft", "energy_above_hull_meV_per_atom": 79, "magnetic_order": "none"}, "notes_on_the_results": {"notes": ["Without the coupling, neither edge is a threefold level that lies clear of the other bands, so no split-off energy is given."]}, "run_times": {"this_property": ["r²SCAN+SOC single point with band energies (10 atoms, 48 k-points, with a search for the band edges over many further k-points): 12 s on 16 vCPUs (Intel Xeon)."]}}